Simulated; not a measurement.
{"series": "Ions by the loss of NEt2 from ZrClₙ(NEt2), in the gas", "what_changes": "the number of Cl ligands, n", "about": "These values are gathered from the members' own records, and the series may have further members that aren't given here. A pair of members is compared in the methods that have both. The methods disagree on it if two put it in opposite orders, each by more than any stated margin, and it's otherwise too close to tell if one is within that margin. Signs are counted likewise. A percentage is null where the mean size is within the margin. Agreement between methods doesn't show that they're right.", "quantities": [{"quantity": "the threshold at 0 K of dissociative attachment, with the electron on what is lost, in eV", "methods_and_checks": ["A threshold is the least energy that an electron has to bring for the parts at rest, with no barrier or resonance calculated, and a negative one means that the step gives out energy. Single points in PySCF, in a triple-zeta basis with diffuse functions (quadruple zeta for CCSD(T)), on ωB97X-D3(BJ) structures, with a shared spin–orbit shift and, unless the value is vertical, zero-point energy. A member may never have been made. Each ion has the lowest form that any start reached. Other isomers weren't searched for, and may lie lower. Thresholds of attachment aren't checked against measurements."], "members": [{"member": "e⁻ + Zr(NEt2) → Zr + NEt2⁻", "note": "The methods disagree on the spin of Zr(NEt2): the quartet is lower in PBE0-D3(BJ) and r²SCAN-D4, by up to 0.11 eV. The relaxed Zr(NEt2) is taken as the doublet in every method. One determinant may give only part of the spin–orbit lowering of the free Zr, so thresholds that produce it may be too high.", "ωB97M-V": 2.71, "PBE0-D3(BJ)": 2.88, "r²SCAN-D4": 2.76, "B2GP-PLYP-D3(BJ)": 2.84, "CCSD(T)": 2.87}, {"member": "e⁻ + ZrCl2(NEt2) → ZrCl2 + NEt2⁻", "ωB97M-V": 3.42, "PBE0-D3(BJ)": 3.42, "r²SCAN-D4": 3.34, "B2GP-PLYP-D3(BJ)": 3.57}, {"member": "e⁻ + ZrCl3(NEt2) → ZrCl3 + NEt2⁻", "ωB97M-V": 3.18, "PBE0-D3(BJ)": 3.2, "r²SCAN-D4": 3.1, "B2GP-PLYP-D3(BJ)": 3.38}], "agreement": {"margin": 0.05, "all methods": {"on_each_member's_sign": {"agree": 3, "disagree": 0}, "on_each_pair's_order": {"agree": 3, "disagree": 0}}, "PBE0-D3(BJ) against ωB97M-V": {"on_each_member's_sign": {"agree": 3, "disagree": 0}, "on_each_pair's_order": {"agree": 3, "disagree": 0}, "mean_difference": 0.0633, "mean_absolute_difference_as_percent_of_the_mean_size": 2.0, "mean_absolute_difference_in_changes_between_members_as_percent_of_their_mean_size": 23.9}, "r²SCAN-D4 against ωB97M-V": {"on_each_member's_sign": {"agree": 3, "disagree": 0}, "on_each_pair's_order": {"agree": 3, "disagree": 0}, "mean_difference": -0.0367, "mean_absolute_difference_as_percent_of_the_mean_size": 2.3, "mean_absolute_difference_in_changes_between_members_as_percent_of_their_mean_size": 18.3}, "B2GP-PLYP-D3(BJ) against ωB97M-V": {"on_each_member's_sign": {"agree": 3, "disagree": 0}, "on_each_pair's_order": {"agree": 3, "disagree": 0}, "mean_difference": 0.16, "mean_absolute_difference_as_percent_of_the_mean_size": 5.2, "mean_absolute_difference_in_changes_between_members_as_percent_of_their_mean_size": 9.9}}}, {"quantity": "the threshold at 0 K of dissociative ionisation, in eV", "methods_and_checks": ["A threshold is the least energy that an electron has to bring for the parts at rest, with no barrier or resonance calculated, and a negative one means that the step gives out energy. Single points in PySCF, in a triple-zeta basis with diffuse functions (quadruple zeta for CCSD(T)), on ωB97X-D3(BJ) structures, with a shared spin–orbit shift and, unless the value is vertical, zero-point energy. A member may never have been made. Each ion has the lowest form that any start reached. Other isomers weren't searched for, and may lie lower. The check that follows covers only the members that are marked as within it. On 16 measured thresholds of dissociative ionisation (of halomethanes, three hydrides and three carbonyls), ωB97M-V is off by a mean of 0.25 eV (2.1%), which passes the limit of 3% that was set beforehand, as do its trends."], "members": [{"member": "e⁻ + Zr(NEt2) → Zr⁺ + NEt2 + 2 e⁻", "note": "The methods disagree on the spin of Zr(NEt2): the quartet is lower in PBE0-D3(BJ) and r²SCAN-D4, by up to 0.11 eV. The relaxed Zr(NEt2) is taken as the doublet in every method. One determinant may give only part of the spin–orbit lowering of the free Zr⁺, so thresholds that produce it may be too high.", "ωB97M-V": 9.93, "PBE0-D3(BJ)": 9.78, "r²SCAN-D4": 9.72, "B2GP-PLYP-D3(BJ)": 10.03, "CCSD(T)": 10.23}, {"member": "e⁻ + ZrCl2(NEt2) → ZrCl2⁺ + NEt2 + 2 e⁻", "ωB97M-V": 11.28, "PBE0-D3(BJ)": 11.23, "r²SCAN-D4": 11.14, "B2GP-PLYP-D3(BJ)": 11.47}, {"member": "e⁻ + ZrCl3(NEt2) → ZrCl3⁺ + NEt2 + 2 e⁻", "ωB97M-V": 11.72, "PBE0-D3(BJ)": 11.59, "r²SCAN-D4": 11.47, "B2GP-PLYP-D3(BJ)": 11.88}], "agreement": {"margin": 0.05, "all methods": {"on_each_member's_sign": {"agree": 3, "disagree": 0}, "on_each_pair's_order": {"agree": 3, "disagree": 0}}, "PBE0-D3(BJ) against ωB97M-V": {"on_each_member's_sign": {"agree": 3, "disagree": 0}, "on_each_pair's_order": {"agree": 3, "disagree": 0}, "mean_difference": -0.11, "mean_absolute_difference_as_percent_of_the_mean_size": 1.0, "mean_absolute_difference_in_changes_between_members_as_percent_of_their_mean_size": 5.6}, "r²SCAN-D4 against ωB97M-V": {"on_each_member's_sign": {"agree": 3, "disagree": 0}, "on_each_pair's_order": {"agree": 3, "disagree": 0}, "mean_difference": -0.2, "mean_absolute_difference_as_percent_of_the_mean_size": 1.8, "mean_absolute_difference_in_changes_between_members_as_percent_of_their_mean_size": 6.1}, "B2GP-PLYP-D3(BJ) against ωB97M-V": {"on_each_member's_sign": {"agree": 3, "disagree": 0}, "on_each_pair's_order": {"agree": 3, "disagree": 0}, "mean_difference": 0.15, "mean_absolute_difference_as_percent_of_the_mean_size": 1.4, "mean_absolute_difference_in_changes_between_members_as_percent_of_their_mean_size": 5.0}}}, {"quantity": "the threshold at 0 K of dissociative attachment, with the electron on what remains, in eV", "methods_and_checks": ["A threshold is the least energy that an electron has to bring for the parts at rest, with no barrier or resonance calculated, and a negative one means that the step gives out energy. Single points in PySCF, in a triple-zeta basis with diffuse functions (quadruple zeta for CCSD(T)), on ωB97X-D3(BJ) structures, with a shared spin–orbit shift and, unless the value is vertical, zero-point energy. A member may never have been made. Each ion has the lowest form that any start reached. Other isomers weren't searched for, and may lie lower. Thresholds of attachment aren't checked against measurements."], "members": [{"member": "e⁻ + Zr(NEt2) → Zr⁻ + NEt2", "note": "The methods disagree on the spin of Zr(NEt2): the quartet is lower in PBE0-D3(BJ) and r²SCAN-D4, by up to 0.11 eV. The relaxed Zr(NEt2) is taken as the doublet in every method. One determinant may give only part of the spin–orbit lowering of the free Zr⁻, so thresholds that produce it may be too high.", "ωB97M-V": 3.08, "PBE0-D3(BJ)": 2.85, "r²SCAN-D4": 2.69, "B2GP-PLYP-D3(BJ)": 3.31, "CCSD(T)": 3.29}, {"member": "e⁻ + ZrCl2(NEt2) → ZrCl2⁻ + NEt2", "ωB97M-V": 2.52, "PBE0-D3(BJ)": 2.73, "r²SCAN-D4": 2.61, "B2GP-PLYP-D3(BJ)": 2.77}, {"member": "e⁻ + ZrCl3(NEt2) → ZrCl3⁻ + NEt2", "note": "The methods disagree on the spin of ZrCl3⁻: the triplet is lower in PBE0-D3(BJ), by up to 0.02 eV. The relaxed ZrCl3⁻ is taken as the singlet in every method. In the reference determinant of B2GP-PLYP-D3(BJ), ZrCl3⁻ is a mixture of spins (⟨S²⟩ is 0.62, against 0.00 for a pure singlet), which makes B2GP-PLYP-D3(BJ) less sure.", "ωB97M-V": 2.42, "PBE0-D3(BJ)": 2.49, "r²SCAN-D4": 2.41, "B2GP-PLYP-D3(BJ)": 2.75}], "agreement": {"margin": 0.05, "all methods": {"on_each_member's_sign": {"agree": 3, "disagree": 0}, "on_each_pair's_order": {"agree": 2, "disagree": 0, "too_close_to_tell": 1}}, "PBE0-D3(BJ) against ωB97M-V": {"on_each_member's_sign": {"agree": 3, "disagree": 0}, "on_each_pair's_order": {"agree": 3, "disagree": 0}, "mean_difference": 0.0167, "mean_absolute_difference_as_percent_of_the_mean_size": 6.4, "mean_absolute_difference_in_changes_between_members_as_percent_of_their_mean_size": 66.7}, "r²SCAN-D4 against ωB97M-V": {"on_each_member's_sign": {"agree": 3, "disagree": 0}, "on_each_pair's_order": {"agree": 3, "disagree": 0}, "mean_difference": -0.103, "mean_absolute_difference_as_percent_of_the_mean_size": 6.1, "mean_absolute_difference_in_changes_between_members_as_percent_of_their_mean_size": 72.7}, "B2GP-PLYP-D3(BJ) against ωB97M-V": {"on_each_member's_sign": {"agree": 3, "disagree": 0}, "on_each_pair's_order": {"agree": 2, "disagree": 0, "too_close_to_tell": 1}, "mean_difference": 0.27, "mean_absolute_difference_as_percent_of_the_mean_size": 10.1, "mean_absolute_difference_in_changes_between_members_as_percent_of_their_mean_size": 15.2}}}]}